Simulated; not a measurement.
{"formula": "SrCuAs2", "space_group": "I4/mmm", "property": "electric field gradients and quadrupole couplings", "method": {"name": "r²SCAN", "program": "dft", "known_error": "In our tests on 74 crystals, 83 quadrupole couplings of various elements lay typically 10% from the measured ones, and within 25% four times in five, though small ones can be far off."}, "notes": ["The gradients are for atoms at rest. Vzz is the tensor's principal value of largest size. A coupling is the size of eQVzz/h, for the isotope's tabulated quadrupole moment Q (Stone, IAEA, INDC(NDS)-0833, 2021). A site's number counts its element's sites in the structure's order."], "caution": "Some of these results are doubtful; see the notes after them.", "values": {"sites": {"Sr": {"Vzz_1e21_V_per_m2": -1.22, "asymmetry": 0.0, "isotope": "87Sr", "quadrupole_coupling_size_MHz": 8.98, "highest_NQR_line_MHz": 1.5}, "Cu": {"Vzz_1e21_V_per_m2": 1.65, "asymmetry": 0.0, "Vzz_axis": "along c", "isotope": "63Cu", "quadrupole_coupling_size_MHz": 8.8, "highest_NQR_line_MHz": 4.4}, "As1": {"Vzz_1e21_V_per_m2": -30.9, "asymmetry": 0.14, "isotope": "75As", "quadrupole_coupling_size_MHz": 232, "highest_NQR_line_MHz": 116}, "As2": {"Vzz_1e21_V_per_m2": -8.51, "asymmetry": 0.0, "isotope": "75As", "quadrupole_coupling_size_MHz": 64.0, "highest_NQR_line_MHz": 32.0}}}, "structure": {"cell": {"a": 3.925, "c": 22.487}, "sites": [["Sr", "4e", 0, 0, 0.1174], ["Cu", "4d", 0, 0.5, 0.25], ["As", "4c", 0, 0.5, 0], ["As", "4e", 0, 0, 0.3151]], "relaxed_in": "r²SCAN", "starting_structure": "a calculated one from the Alexandria database"}, "ground_state": {"method": "r²SCAN", "program": "dft", "energy_above_hull_meV_per_atom": 67, "magnetic_order": "none"}, "notes_on_the_results": {"notes": ["By Löwdin's projections, Cu's d orbitals hold 9.69 electrons, and dxy + dx²−y² − (dxz + dyz)/2 − dz² is +0.05, with z along the axis of Vzz. These counts move charge from anions to cations, so they compare only between sites with like neighbours, and to about 0.03 electron. A positive imbalance makes Vzz more positive, but uneven p orbitals, which aren't counted, often outweigh it.", "At Sr, As1 and As2, a coarser mesh of k-points may change the gradient by up to a quarter, or by 0.04 × 10²¹ V/m² where it is small.", "The remaining notes are on the crystal's structure and ground state.", "The crystal's relaxation began in space group Fmmm with 8 atoms in the primitive cell, and ended within 0.03 Å of the higher symmetry of space group I4/mmm.", "Another structure of this formula, one from Alexandria in space group Cmcm, lies 41 meV per atom below the crystal."]}, "run_times": {"this_property": ["r²SCAN single point with electric field gradients (8 atoms, 2,304 k-points): 16 s on 16 vCPUs (Intel Xeon).", "r²SCAN single point with electric field gradients (8 atoms, 1,024 k-points): 42 s on 4 vCPUs (Intel Xeon).", "r²SCAN single point (8 atoms, 675 k-points): 45 s on 4 vCPUs (Intel Xeon).", "Together these used 10 vCPU-minutes."]}}